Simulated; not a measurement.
{"material": "amorphous Sr₀.₇Hf₀.₃O₁.₃ on monolayer MoS₂", "family": "amorphous insulators on monolayer channels", "design": {"channel": "MoS2", "host": "Sr", "guest": "Hf", "share": 0.3, "nitrogen": 0}, "what": "one cell of amorphous Sr₀.₇Hf₀.₃O₁.₃", "formula": "Hf13Sr30O56", "method": "Quenched from the melt with the learned potential PET-MAD, which also gave the vibrations, and relaxed with its cell in r²SCAN (our DFT code). The gap with vibrations is from one snapshot, so its difference from the gap at rest is noisy. A gap is at Γ. It passes over one filled level for every 20 anions, and up to as many empty ones that are spread over fewer than ten atoms. Our DFT code is version 0.2.0, and VASP is version 6.6.1, in our patched build r10. PET-MAD gives forces in two ways, as the gradient of its energy and by a quicker direct prediction, which needn't agree with it. This cell was quenched with the gradient, and the glasses in the method's own check against measurements with the direct forces. The optical permittivity is from r²SCAN in VASP.", "check_against_measurements": {"summary": "This method failed its check, against 20 barriers for holes by photoemission on MoS₂ and WS₂ of one or more layers. A change of insulator was 1.31 eV off (root mean square), where 0.5 was allowed and predicting no change gives 1.28. The values were 1.0 eV off, and the worst, one each of TiO₂ and ZnO, 2.5 eV. Three changes of channel on silica were 0.95 eV off, against 0.57. Six conduction edges by internal photoemission were from 0.4 eV too low to 1.4 eV too high. These figures are from before hydrogen was tethered to the anions in the melt. The channel's gap, which the barrier for electrons subtracts, is unchecked, as are the density, the permittivity and the bonds.", "properties": {}}, "caveats": ["By our own rule, a cell is partly crystallised if its cations' strongest Bragg peak is over half a perfect crystal's. Glassy ones have 0.15 to 0.4 of it, and some lie between.", "The hybrid's gaps of these glasses can miss those of real films by about 2 eV either way. Silica's is 9.9 eV against a measured 8.9 (Afanas'ev and Stesmans, 2000)."], "quench_ps": 13.8, "partly_crystallised": false, "density_g_cm3": 5.692, "optical_permittivity_zz": 3.355, "gap_ev": {"r2scan": 3.493, "hse06": 4.457, "dielectric_dependent_pbe0": 5.608, "dielectric_dependent_pbe0_with_vibrations": 5.354}, "cations": {"Hf": {"anions_around": 5.308, "median_bond_angstrom": 2.059}, "Sr": {"anions_around": 5.933, "median_bond_angstrom": 2.543}}, "largest_force_left_ev_angstrom": 0.023, "structure_from_learned_potential": {"lattice_angstrom": [[11.969, 0.0, 0.0], [0.0, 11.969, 0.0], [0.0, 0.0, 11.969]], "sites_fractional": [["Hf", 0.1763, 0.0475, 0.6288], ["O", 0.4866, 0.4958, 0.45], ["O", 0.569, 0.9463, 0.8109], ["Sr", 0.1937, 0.4145, 0.1379], ["Hf", 0.3666, 0.0583, 0.4672], ["Sr", 0.7678, 0.305, 0.8589], ["Sr", 0.525, 0.8033, 0.945], ["Sr", 0.3358, 0.3439, 0.5456], ["O", 0.0889, 0.9108, 0.6793], ["O", 0.9567, 0.8615, 0.0181], ["O", 0.2262, 0.9499, 0.4829], ["Sr", 0.7713, 0.9658, 0.9884], ["O", 0.8279, 0.9262, 0.4528], ["Sr", 0.5133, 0.9603, 0.2124], ["O", 0.2174, 0.3907, 0.6942], ["Sr", 0.4832, 0.4583, 0.0484], ["Sr", 0.0634, 0.2196, 0.4064], ["O", 0.7381, 0.5842, 0.2487], ["Hf", 0.3588, 0.5523, 0.3373], ["Sr", 0.9197, 0.409, 0.2536], ["O", 0.9244, 0.4086, 0.7691], ["O", 0.6177, 0.5993, 0.0147], ["Sr", 0.439, 0.2719, 0.2932], ["O", 0.3215, 0.5063, 0.9273], ["Sr", 0.3402, 0.7973, 0.5526], ["Hf", 0.6737, 0.8671, 0.7106], ["Sr", 0.022, 0.5041, 0.9078], ["O", 0.9487, 0.7986, 0.2607], ["Sr", 0.852, 0.0663, 0.6403], ["Hf", 0.0109, 0.9287, 0.1619], ["Hf", 0.7097, 0.6005, 0.8766], ["O", 0.9986, 0.4122, 0.4555], ["Sr", 0.7192, 0.2176, 0.1552], ["O", 0.6657, 0.0417, 0.3419], ["Hf", 0.8451, 0.0411, 0.3255], ["Hf", 0.6158, 0.6995, 0.1775], ["O", 0.6107, 0.0724, 0.0708], ["Sr", 0.6685, 0.2086, 0.466], ["O", 0.5971, 0.2964, 0.0084], ["O", 0.3821, 0.635, 0.677], ["Hf", 0.4842, 0.1662, 0.01], ["O", 0.6362, 0.3373, 0.3055], ["O", 0.1651, 0.8712, 0.1854], ["O", 0.295, 0.4017, 0.3407], ["O", 0.9894, 0.695, 0.529], ["Sr", 0.972, 0.7471, 0.7255], ["Sr", 0.5752, 0.5878, 0.6243], ["O", 0.4381, 0.1757, 0.8536], ["O", 0.643, 0.7924, 0.3182], ["O", 0.1869, 0.1064, 0.7876], ["Sr", 0.839, 0.4064, 0.5935], ["Sr", 0.5409, 0.1243, 0.6936], ["Sr", 0.2853, 0.309, 0.8629], ["O", 0.3777, 0.0876, 0.3026], ["O", 0.9213, 0.1525, 0.8909], ["Sr", 0.115, 0.5373, 0.5685], ["Hf", 0.2904, 0.6226, 0.8111], ["O", 0.1298, 0.6284, 0.7764], ["O", 0.6762, 0.4805, 0.7749], ["O", 0.474, 0.9195, 0.4466], ["O", 0.0137, 0.0253, 0.3167], ["O", 0.8487, 0.197, 0.3723], ["O", 0.7197, 0.5263, 0.4837], ["O", 0.7348, 0.2307, 0.6581], ["O", 0.3583, 0.012, 0.6435], ["O", 0.6991, 0.7979, 0.0728], ["Sr", 0.2388, 0.0829, 0.1617], ["O", 0.3739, 0.2688, 0.0956], ["Hf", 0.6412, 0.9055, 0.4487], ["Hf", 0.0, 0.2199, 0.0398], ["O", 0.8675, 0.634, 0.896], ["Sr", 0.0544, 0.2666, 0.7446], ["O", 0.0677, 0.2673, 0.1934], ["Sr", 0.0346, 0.9873, 0.8739], ["O", 0.472, 0.1921, 0.5037], ["O", 0.2618, 0.6435, 0.4351], ["O", 0.8658, 0.3154, 0.0667], ["Sr", 0.2842, 0.7545, 0.0846], ["O", 0.0707, 0.0628, 0.0592], ["O", 0.3274, 0.7673, 0.8862], ["Sr", 0.0382, 0.8827, 0.4606], ["O", 0.6582, 0.7745, 0.5643], ["O", 0.5106, 0.5594, 0.2392], ["O", 0.1063, 0.3189, 0.9592], ["O", 0.2769, 0.592, 0.1984], ["Sr", 0.8817, 0.6894, 0.097], ["O", 0.8239, 0.9019, 0.7654], ["O", 0.6358, 0.7192, 0.7913], ["Hf", 0.629, 0.4939, 0.3502], ["O", 0.3862, 0.0209, 0.0398], ["O", 0.8508, 0.0371, 0.1595], ["Sr", 0.1068, 0.6724, 0.2885], ["O", 0.4725, 0.7744, 0.1383], ["O", 0.6598, 0.9961, 0.5961], ["Sr", 0.3443, 0.985, 0.8429], ["O", 0.2414, 0.1708, 0.5102], ["O", 0.0319, 0.1282, 0.5915], ["Sr", 0.82, 0.7027, 0.4159], ["O", 0.0266, 0.5464, 0.1496]]}, "structure_after_r2scan": {"lattice_angstrom": [[12.209, -0.242, 0.212], [-0.242, 11.896, 0.348], [0.212, 0.348, 11.758]], "sites_fractional": [["Hf", 0.1791, 0.0486, 0.6197], ["O", 0.4822, 0.492, 0.4629], ["O", 0.5658, 0.9417, 0.8033], ["Sr", 0.1834, 0.4086, 0.1254], ["Hf", 0.3786, 0.0582, 0.464], ["Sr", 0.7843, 0.3062, 0.8385], ["Sr", 0.5215, 0.7955, 0.9434], ["Sr", 0.347, 0.333, 0.5524], ["O", 0.069, 0.9191, 0.6645], ["O", 0.955, 0.8642, 0.0213], ["O", 0.2382, 0.9437, 0.4835], ["Sr", 0.7759, 0.9766, 0.9824], ["O", 0.8327, 0.9272, 0.4415], ["Sr", 0.5171, 0.962, 0.2083], ["O", 0.2163, 0.3838, 0.689], ["Sr", 0.4549, 0.4703, 0.0603], ["Sr", 0.0838, 0.2445, 0.4025], ["O", 0.7328, 0.594, 0.2525], ["Hf", 0.3548, 0.5435, 0.3437], ["Sr", 0.904, 0.3974, 0.2388], ["O", 0.9408, 0.4183, 0.7364], ["O", 0.601, 0.6027, 0.0233], ["Sr", 0.4517, 0.2815, 0.284], ["O", 0.3004, 0.5065, 0.9349], ["Sr", 0.3503, 0.7885, 0.5428], ["Hf", 0.6736, 0.8689, 0.7058], ["Sr", 0.0087, 0.4957, 0.9143], ["O", 0.9581, 0.7833, 0.2635], ["Sr", 0.8676, 0.0652, 0.6223], ["Hf", 0.0189, 0.9239, 0.1621], ["Hf", 0.7012, 0.5962, 0.8889], ["O", 0.0105, 0.4405, 0.4165], ["Sr", 0.7085, 0.2158, 0.1546], ["O", 0.6839, 0.0517, 0.3255], ["Hf", 0.8623, 0.0553, 0.3211], ["Hf", 0.6133, 0.7022, 0.1801], ["O", 0.6113, 0.0847, 0.0451], ["Sr", 0.6771, 0.201, 0.4675], ["O", 0.5496, 0.3004, 0.0933], ["O", 0.3855, 0.6454, 0.6941], ["Hf", 0.4699, 0.1704, 0.0182], ["O", 0.6576, 0.3449, 0.3196], ["O", 0.1674, 0.8803, 0.1909], ["O", 0.296, 0.3887, 0.3515], ["O", 0.9844, 0.6862, 0.5315], ["Sr", 0.962, 0.7437, 0.7244], ["Sr", 0.5733, 0.5829, 0.6366], ["O", 0.4464, 0.194, 0.8553], ["O", 0.6439, 0.7995, 0.3139], ["O", 0.1903, 0.0997, 0.7808], ["Sr", 0.8563, 0.4056, 0.5608], ["Sr", 0.5474, 0.1229, 0.6968], ["Sr", 0.2782, 0.3058, 0.8698], ["O", 0.3957, 0.0937, 0.2935], ["O", 0.9174, 0.1428, 0.8897], ["Sr", 0.1138, 0.5336, 0.5938], ["Hf", 0.2818, 0.6343, 0.8238], ["O", 0.1274, 0.6352, 0.7802], ["O", 0.6628, 0.4703, 0.8021], ["O", 0.4849, 0.9243, 0.4406], ["O", 0.0226, 0.0237, 0.3081], ["O", 0.8691, 0.1981, 0.394], ["O", 0.7155, 0.5279, 0.4938], ["O", 0.749, 0.2307, 0.6542], ["O", 0.3601, 0.0163, 0.6439], ["O", 0.6988, 0.7985, 0.0642], ["Sr", 0.2346, 0.087, 0.1752], ["O", 0.3351, 0.2636, 0.0793], ["Hf", 0.6493, 0.9106, 0.4401], ["Hf", 0.9859, 0.2042, 0.0443], ["O", 0.8586, 0.623, 0.901], ["Sr", 0.057, 0.2623, 0.7495], ["O", 0.0481, 0.2636, 0.1923], ["Sr", 0.0337, 0.9851, 0.8687], ["O", 0.4821, 0.1912, 0.5], ["O", 0.2601, 0.6325, 0.4417], ["O", 0.8591, 0.3146, 0.0486], ["Sr", 0.2832, 0.7603, 0.1067], ["O", 0.0809, 0.0618, 0.0518], ["O", 0.3202, 0.7735, 0.9015], ["Sr", 0.0565, 0.8698, 0.4467], ["O", 0.658, 0.7774, 0.5621], ["O", 0.5074, 0.5539, 0.2477], ["O", 0.0923, 0.3119, 0.9538], ["O", 0.275, 0.5775, 0.202], ["Sr", 0.8807, 0.6884, 0.0988], ["O", 0.8191, 0.9026, 0.7615], ["O", 0.6381, 0.7143, 0.7923], ["Hf", 0.6274, 0.4957, 0.3612], ["O", 0.3835, 0.022, 0.049], ["O", 0.8672, 0.0674, 0.1479], ["Sr", 0.0848, 0.6177, 0.3111], ["O", 0.4722, 0.7752, 0.1464], ["O", 0.6671, 0.0026, 0.5857], ["Sr", 0.3415, 0.9878, 0.8478], ["O", 0.2517, 0.1658, 0.4921], ["O", 0.0473, 0.1458, 0.5894], ["Sr", 0.8187, 0.7086, 0.4178], ["O", 0.0188, 0.5386, 0.1339]]}, "run_times": ["r²SCAN and HSE06 on the channel in our DFT code, 2 runs (3 to 12 atoms): 8 to 30 s each on 16 vCPUs (AMD EPYC, Intel Xeon).", "melt and quench of the film with PET-MAD, 16 runs (120 atoms): 1,386 to 1,909 s each on 4 vCPUs (AMD EPYC).", "relaxation of the sheet on the film with PET-MAD and D3, 16 runs (156 atoms): 379 to 689 s each on 4 vCPUs (AMD EPYC).", "r²SCAN+rVV10 relaxation of the stack in our DFT code, 16 runs (156 atoms): 99 to 565 s each on 16 vCPUs (AMD EPYC, Intel Xeon).", "melt, quench and vibrations of the glass with PET-MAD, on its energy's gradient, 6 runs (99 atoms): 1,680 to 2,573 s each on 4 vCPUs (Intel Xeon).", "r²SCAN relaxation of the glass in our DFT code, 6 runs (99 atoms): 107 to 550 s each on 16 vCPUs (AMD EPYC).", "levels of the glass in our DFT code, once with HSE06 and twice with dielectric-dependent PBE0, 6 runs (99 atoms): 433 to 685 s each on 16 vCPUs (AMD EPYC, Intel Xeon)."]}